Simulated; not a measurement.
{"formula": "ZnCr2Se4", "space_group": "Fd-3m", "property": "band gap and magnetic moments under pressure", "method": {"name": "r²SCAN, from cells of slightly less and more volume with the shape and atoms relaxed, at 0 K", "program": "dft", "known_error": "In our tests of r²SCAN on nine mostly stiff crystals without moments, the gap's dE/d ln V was on average 1.0 eV from the measured one and its dE/dP 7 meV per GPa, though a soft crystal's error per GPa can be many times that, and those tests say nothing of a magnet's slopes."}, "notes": ["The remaining notes are on the crystal's structure and ground state.", "r²SCAN can choose the wrong magnetic order, or give one to a crystal that really has none."], "caution": "The crystal's structure or ground state is in some doubt; see the notes after the results.", "structure": {"origin_choice": 2, "cell": {"a": 10.536}, "sites": [["Zn", "8a", 0.125, 0.125, 0.125], ["Cr", "16d", 0.5, 0.5, 0.5], ["Se", "32e", 0.2594, 0.2594, 0.2594]], "relaxed_in": "r²SCAN", "starting_structure": "a calculated one from the Materials Project"}, "values": {"gap_slope_with_pressure_meV_per_GPa": -32.3, "gap_slope_with_log_volume_eV": 2.54, "least_direct_gap_slope_with_log_volume_eV": 3.0, "log_moment_slope_with_log_volume": 0.45, "hydrostatic_bulk_modulus_GPa": 78.5}, "measured": ["The measured bulk modulus is 74.2 GPa, at room temperature, by x-ray diffraction under pressure, on a powder (Efthimiopoulos et al., Physical Review B, 2016).", "A bulk modulus that is fitted to volumes under pressure depends on how fast the fit lets it rise with pressure, and can be off by several per cent. At room temperature it also tends to lie below its value at 0 K.", "Measured: bulk modulus 74.2 GPa (powder, 300 K, synchrotron XRD in diamond anvil cell)."], "ground_state": {"method": "r²SCAN", "program": "dft", "energy_above_hull_meV_per_atom": 0, "band_gap_eV": 0.68, "magnetic_order": "ferromagnetic"}, "notes_on_the_results": {"notes": ["With 2% less and more volume (steps of 0.02 in ln V), and the shape and atoms relaxed, in the same magnetic order, the pressure changes by +1.64 and −1.50 GPa, which is a bulk modulus of 78.5 GPa.", "The r²SCAN gap changes by −53 meV when squeezed and by +48 meV when stretched, so dE/d ln V is 2.54 eV and dE/dP is −32.3 meV per GPa.", "The least direct gap changes by −63 meV when squeezed and by +57 meV when stretched, so its dE/d ln V is 3.00 eV and its dE/dP is −38.2 meV per GPa.", "The integral of the spin density's size, which is 1.01 μB per atom, changes by −0.89% when squeezed and by +0.91% when stretched, so d ln m/d ln V is 0.45. The net moment doesn't change.", "The remaining notes are on the crystal's structure and ground state.", "The gap depends on the magnetic order: on the k-points of the final runs in r²SCAN, an order with opposed spins at +9.0 meV per Cr has a gap about 0.4 eV wider than the given order's.", "Without a U, the gap in r²SCAN of a compound with moments on an open d shell can be several times too narrow."]}, "run_times": {"this_property": ["r²SCAN relaxation in a fixed cell, 3 runs (14 atoms, 5×5×5 k-mesh, spin-polarised): from 9 s (1 step) to 12 s (2 steps) on 16 vCPUs (AMD EPYC), summing to 33 s.", "r²SCAN single point with band energies, 3 runs (14 atoms, 5×5×5 k-mesh, bands at 9 k-points, spin-polarised): 19 to 20 s each on 4 vCPUs (AMD EPYC), summing to 58 s.", "Together these used 13 vCPU-minutes."]}}